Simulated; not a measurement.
{"formula": "Mn3Ir", "space_group": "P4/mmm", "property": "optical response and colour of a metal", "method": {"name": "r²SCAN", "program": "dft", "known_error": "In our tests on 21 metals, its reflectance near 633 nm missed the measured one by 4 percentage points in the median, but by 19 to 28 in copper, TiN and AuAl₂, and in an earlier test by 38 in VN."}, "notes": ["The spectrum is that of independent particles, without local fields or spin–orbit coupling. The free electrons' damping isn't calculated, but taken as 0.1 eV. The transitions between bands are smeared by 0.1 eV, and their lifetimes, which would smooth peaks and dips, are left out.", "A reflectance is a flat surface's at normal incidence, and the colour is that of its mirror reflection in daylight. They and ε are means over polarisations. The film is free-standing and has that mean ε, and the sunlight is AM1.5G. The sphere is far smaller than the wavelength, and a value for a range is a mean over photon energy.", "These are the figures of the magnetic order that is given, and can change much with that order. The plasma energy and colour can be far off if the moments are false.", "The lowest plasmon is taken as the first energy at which ε₁ rises through zero with an ε₂ under 2, or under 5 if that zero is sharp. The strongest peak of energy loss can lie far higher. Over 8 eV ε₁ often grazes zero, so the plasmon can be many eV wide, and another zero could have counted. Its energy hasn't been tested against measurement.", "The remaining notes are on the crystal's structure and ground state.", "r²SCAN can give a metal moments that are too large, or that the real one lacks, and can choose the wrong order.", "r²SCAN's large moments on Mn made several metals' volumes over 5% too large in our tests."], "caution": "The crystal's structure or ground state is in some doubt; see the notes after the results.", "values": {"unscreened_plasma_energy_of_free_electrons_eV": 3.53, "least_unscreened_plasma_energy_over_polarisations_eV": 3.16, "polarisation_of_plasmon_and_onset": "across c", "lowest_plasmon_eV": 13.66, "interband_onset_eV": null, "reflectance_percent": {"450 nm": 49, "550 nm": 54, "633 nm": 55, "650 nm": 54}, "permittivity_at_633_nm": {"ε1": 7.5, "ε2": 28}, "interband_ε2": {"0.5 eV": 41, "0.75 eV": 28, "1 eV": 25, "1.25 eV": 19, "1.5 eV": 19, "2 eV": 27, "3 eV": 19, "5 eV": 11}, "colour_CIELAB": {"L*": 78, "a*": 0, "b*": 5, "C*": 5}, "sunlight_absorbed_by_an_opaque_piece_percent": 47, "daylight_through_a_10_nm_film_percent": 20, "width_of_hyperbolic_range_eV": 0.0, "absorption_of_a_small_sphere_in_water_um2_per_um3": {"400 to 700 nm": 11, "700 to 1350 nm": 4.6}, "mean_interband_ε2_from_800_to_2500_nm": 25}, "structure": {"cell": {"a": 3.131, "c": 5.803}, "sites": [["Mn", "1a", 0, 0, 0], ["Mn", "2h", 0.5, 0.5, 0.2483], ["Ir", "1b", 0, 0, 0.5]], "relaxed_in": "r²SCAN", "starting_structure": "a calculated one from the Alexandria database"}, "ground_state": {"method": "r²SCAN", "program": "dft", "energy_above_hull_meV_per_atom": 94, "magnetic_order": "ferrimagnetic", "kind_of_order_is_decided_in_this_method": false}, "notes_on_the_results": {"notes": ["The free electrons' plasma energy is 3.53 eV (3.7 across c and 3.2 along c). The plasmon is given for light polarised across c, where the crystal conducts best. That polarisation's ε₁ first rises through zero at 0.87 eV, but with an ε₂ of 29 that is too damped to count as a plasmon. The lowest zero that is sharp, or has little loss, is the plasmon at 13.66 eV. By axis, the lowest plasmons are: none under 8 eV (a zero at 0.87 eV is too damped) across c and 7.59 eV (a zero at 0.51 eV is too damped) along c.", "Up to 8 eV, the mean ε₂ of the transitions between bands has local peaks of 42 at 0.5 eV and 28 at 1.9 eV. For light polarised across c, the ε₂ of the transitions between bands is already over 1 at 0.3 eV, the lowest energy that is looked at, so no onset is given. A clear window, in which it stays under 1 just above the plasmon, is looked for only where the plasmon lies under 5 eV.", "At 633 nm, by axis, ε is 5.4 + 32i across c and 12 + 19i along c. Depending on the polarisation, it reflects 59% across c and 47% along c, a contrast of 12 points.", "The absorption of a small sphere of it in water has no strong, clear peak between 0.5 and 5 eV, but rises to 50 μm² per μm³ by 5 eV. The sphere's plasmon needs ε₁ near −3.5 and a small ε₂.", "From 3.17 eV to 3.90 eV, ε₁ is negative for one polarisation and positive for another, and that is the widest of several such stretches. But to count as hyperbolic it has to be larger in size than ε₂ in both, and no such range is 0.05 eV wide. Within that stretch it comes nearest at 3.36 eV, where ε is 2.7 + 15i across c and −3.4 + 19i along c.", "The remaining notes are on the crystal's structure and ground state.", "The crystal's relaxation moved far from the starting structure.", "The crystal's relaxation began in space group Pmmm with 4 atoms in the primitive cell, and ended within 0.03 Å of the higher symmetry of space group P4/mmm.", "The crystal lies 94 meV per atom above another structure of this formula, one built by analogy with a form of Re₃Ir, in space group Pm-3m.", "The magnetic order is undecided, since the lowest states are too close to rank with confidence."]}, "run_times": {"this_property": ["r²SCAN single point with independent-particle optics (4 atoms, 3,600 k-points, 1,800-point k-mesh for the optics, 74 bands, k·p interpolation between the k-points, spin-polarised): 1.7 min on 4 vCPUs (AMD EPYC)."]}}